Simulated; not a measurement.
{"formula": "BaAuO2", "space_group": "C2/m", "property": "relaxed structure and formation energy", "method": {"name": "r²SCAN", "program": "dft", "known_error": "On oxides and halides in our tests, it missed measured formation enthalpies by 0.07 eV per atom and volumes by 1% on average. Its competing phases and elements may have used one too. Put on one zero, their energies agreed within 0.13 meV per atom in nine of ten, but about one magnetic run in fifty ended in another state."}, "notes": ["A learned potential took the relaxation's first steps, and DFT finished it. No distortion of lower symmetry was looked for, except any that an order of spins or orbitals brings, so the crystal may be unstable against one.", "The values with spin–orbit coupling rest on a further run, with no atom moved. All the others leave it out.", "The hull is built from a list of measured and predicted phases of these elements, in the same method. Most of those were relaxed by a learned potential and then loosely by DFT, which in a few left the potential's cell as it was.", "In our tests the cohesive energies of 22 transition metals missed by 0.4 eV per atom on average, and a compound carries its elements' errors in proportion.", "A label such as Au1 counts that element's sites, in the structure's order.", "The formation energy is relative to bcc Ba, fcc Au and O₂ molecules.", "The relaxed crystal is itself among the listed phases, one from the Materials Project.", "In our tests on compounds of Rh, Ir, Pd, Pt or Au with oxygen or a halogen, the gap in r²SCAN was typically 30 to 50% narrower than HSE06's, which may itself be too wide."], "values": {"formation_energy_eV_per_atom": -1.632, "energy_above_hull_meV_per_atom": 54, "cohesive_energy_eV_per_atom": 4.42, "band_gap_eV": 1.58, "gap_is_direct": false, "least_direct_gap_eV": 1.8, "density_g_per_cm3": 8.42, "volume_Å3_per_atom": 18.05, "magnetic_order": "none", "formation_energy_with_spin_orbit_eV_per_atom": -1.641, "band_gap_with_spin_orbit_eV": 1.61, "least_direct_gap_with_spin_orbit_eV": 1.79, "dimensions_of_bonding": 3, "is_polar": false, "nearest_neighbours_Å": {"Au–O": 2.02, "Ba–O": 2.71}, "neighbours": {"Ba": "6 O (2 at 2.71, 2 at 2.72 and 2 at 2.76 Å)", "Au1": "4 O (2 at 2.02 and 2 at 2.04 Å) [AuO₄ square]", "Au2": "2 O at 2.02 Å (180° apart)", "O1": "1 Au at 2.02 Å and 4 Ba (2 at 2.71 and 2 at 2.72 Å)", "O2": "2 Au at 2.02 and 2.04 Å (129° apart) and 2 Ba at 2.76 Å"}, "shortest_distances_of_other_pairs_Å": {"Ba–Ba": 3.67, "Au–Au": 3.67, "Ba–Au": 3.68}, "lowest_mixture_of_other_formulas": [{"formula": "Ba2AuO3", "space_group": "Cmcm", "share_of_atoms": 0.6, "formation_energy_eV_per_atom": -2.098, "structure_is_by_analogy": true}, {"formula": "BaAu2O4", "space_group": "I4_1/a", "share_of_atoms": 0.35, "formation_energy_eV_per_atom": -1.218, "structure_is_from": "the Materials Project"}, {"formula": "Au", "share_of_atoms": 0.05}], "energy_above_that_mixture_meV_per_atom": 54}, "structure": {"cell": {"a": 7.334, "b": 10.18, "c": 3.869, "beta": 90.19}, "sites": [["Ba", "4e", 0.25, 0.25, 0], ["Au", "2c", 0, 0, 0.5], ["Au", "2d", 0, 0.5, 0.5], ["O", "4h", 0, 0.1982, 0.5], ["O", "4i", 0.252, 0, 0.7263]], "relaxed_in": "r²SCAN", "before_relaxation": {"source": "a calculated one from the Materials Project", "space_group": "C2/m", "cell": {"a": 7.453, "b": 10.339, "c": 3.933, "beta": 90.27}, "sites": [["Ba", "4e", 0.25, 0.25, 0], ["Au", "2c", 0, 0, 0.5], ["Au", "2d", 0, 0.5, 0.5], ["O", "4h", 0, 0.1989, 0.5], ["O", "4i", 0.2532, 0, 0.7282]]}}, "notes_on_the_results": {"notes": ["Through its 6 O, Ba shares edges with 4 Ba and 2 Au, and corners with 6 Ba (Ba–O–Ba 135 to 158°) and 4 Au. Through its 4 O, Au1 shares edges with 4 Ba, and corners with 4 Ba and 2 Au (Au–O–Au 129°). Through its 2 O, Au2 shares corners with 4 Ba and 2 Au (Au–O–Au 129°).", "Learned potentials relaxed some other structures of this formula and put them higher, and DFT didn't calculate them. The nearest are in space groups P4/mmm and Cmcm, and are estimated to lie about 70 and 90 meV per atom higher.", "No moments survive from a start with parallel spins.", "The band gap is indirect, from the zone-boundary point k = (0, 0, 0.5) to a point near k = (0, 0.48, 0). The least direct gap lies at the zone-boundary point k = (0, 1, 0). Here k is in the reciprocal axes of the conventional cell."]}, "run_times": {"relaxation_and_ground_state": ["The learned potential PET-MAD, first guess at the structure, which DFT may not use (8 atoms): 15 s on 4 vCPUs (AMD EPYC).", "r²SCAN single point, 3 runs (8 atoms): from 7 s (54 k-points, spin-polarised) to 7 s (45 k-points) on 4 vCPUs (Intel Xeon), summing to 21 s.", "r²SCAN relaxation (8 atoms, 54 k-points, 5 steps): 11 s on 4 vCPUs (Intel Xeon 6975P-C).", "r²SCAN single point with band energies, 2 runs (8 atoms, 54 k-points): 5 s (bands at 42 k-points) and 23 s (bands at 130 k-points) on 4 vCPUs.", "r²SCAN+SOC single point with band energies (8 atoms, 45 k-points, bands at 10 k-points): 14 s on 4 vCPUs (Intel Xeon Platinum 8488C).", "Together these used 5.9 vCPU-minutes."]}}